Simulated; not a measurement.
{"formula": "B4P2Br4", "space_group": "P2_1/c", "property": "electric field gradients and quadrupole couplings", "method": {"name": "r²SCAN+rVV10", "program": "dft", "known_error": "In our tests on 74 crystals, 83 quadrupole couplings of various elements lay typically 10% from the measured ones, and within 25% four times in five, though small ones can be far off."}, "notes": ["The gradients are for atoms at rest. Vzz is the tensor's principal value of largest size. A coupling is the size of eQVzz/h, for the isotope's tabulated quadrupole moment Q (Stone, IAEA, INDC(NDS)-0833, 2021). A site's number counts its element's sites in the structure's order.", "The remaining notes are on the crystal's structure and ground state.", "In a crystal of molecules, the gap in r²SCAN+rVV10 was typically 35 to 45% narrower than by G₀W₀ in our tests."], "caution": "Some of these results are doubtful; see the notes after them.", "structure": {"cell": {"a": 8.022, "b": 12.389, "c": 12.578, "beta": 128.93}, "sites": [["B", "4e", 0.0176, 0.1932, 0.1447], ["B", "4e", 0.0678, 0.1746, 0.3001], ["B", "4e", 0.2636, 0.2266, 0.8798], ["B", "4e", 0.2729, 0.1639, 0.2961], ["P", "4e", 0.0329, 0.6784, 0.7808], ["P", "4e", 0.2429, 0.1911, 0.7164], ["Br", "4e", 0.0421, 0.5851, 0.1326], ["Br", "4e", 0.1664, 0.6302, 0.5335], ["Br", "4e", 0.4479, 0.1697, 0.0612], ["Br", "4e", 0.4811, 0.0546, 0.351]], "relaxed_in": "r²SCAN+rVV10", "starting_structure": "a calculated one from the Materials Cloud three-dimensional crystals database, as copied in the data set Massive Atomic Diversity"}, "values": {"sites": {"B1": {"Vzz_1e21_V_per_m2": -0.58, "asymmetry": 0.64, "isotope": "11B", "quadrupole_coupling_size_MHz": 0.572, "highest_NQR_line_MHz": 0.305}, "B2": {"Vzz_1e21_V_per_m2": 0.58, "asymmetry": 0.17, "isotope": "11B", "quadrupole_coupling_size_MHz": 0.566, "highest_NQR_line_MHz": 0.284}, "B3": {"Vzz_1e21_V_per_m2": -0.58, "asymmetry": 0.62, "isotope": "11B", "quadrupole_coupling_size_MHz": 0.57, "highest_NQR_line_MHz": 0.303}, "B4": {"Vzz_1e21_V_per_m2": 0.54, "asymmetry": 0.13, "isotope": "11B", "quadrupole_coupling_size_MHz": 0.534, "highest_NQR_line_MHz": 0.268}, "P1": {"Vzz_1e21_V_per_m2": 6.27, "asymmetry": 0.96}, "P2": {"Vzz_1e21_V_per_m2": -6.43, "asymmetry": 0.96}, "Br1": {"Vzz_1e21_V_per_m2": 48.8, "asymmetry": 0.03, "Vzz_axis": "towards a neighbouring B", "isotope": "79Br", "quadrupole_coupling_size_MHz": 365, "highest_NQR_line_MHz": 182}, "Br2": {"Vzz_1e21_V_per_m2": 53.4, "asymmetry": 0.02, "Vzz_axis": "towards a neighbouring B", "isotope": "79Br", "quadrupole_coupling_size_MHz": 398, "highest_NQR_line_MHz": 199}, "Br3": {"Vzz_1e21_V_per_m2": 52.4, "asymmetry": 0.0, "Vzz_axis": "towards a neighbouring B", "isotope": "79Br", "quadrupole_coupling_size_MHz": 391, "highest_NQR_line_MHz": 196}, "Br4": {"Vzz_1e21_V_per_m2": 50.1, "asymmetry": 0.05, "Vzz_axis": "towards a neighbouring B", "isotope": "79Br", "quadrupole_coupling_size_MHz": 374, "highest_NQR_line_MHz": 187}}}, "ground_state": {"method": "r²SCAN+rVV10", "program": "dft", "energy_above_hull_meV_per_atom": 256, "magnetic_order": "none"}, "notes_on_the_results": {"notes": ["By Löwdin's projections, Br2's p orbital along the axis of Vzz holds 1.36 electrons, and the two across it 1.90 each on average; Br3's p orbital along the axis of Vzz holds 1.36 electrons, and the two across it 1.89 each on average; Br4's p orbital along the axis of Vzz holds 1.38 electrons, and the two across it 1.89 each on average. These counts move charge from anions to cations, so they compare only between sites with like neighbours, and to about 0.03 electron. In our tests such counts followed large changes of a gradient, but not always those of about 10%.", "Where the asymmetry is near 1, Vzz's sign and axis say little."]}, "run_times": {"this_property": ["r²SCAN+rVV10 single point with electric field gradients (40 atoms, 54 k-points): 25 s on 16 vCPUs (Intel Xeon).", "r²SCAN+rVV10 single point (40 atoms, 54 k-points): 42 s on 16 vCPUs (Intel Xeon).", "Together these used 18 vCPU-minutes."]}}